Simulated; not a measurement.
{"formula": "Sr2YTaO6", "space_group": "P2_1/c", "property": "point defect", "of": {"defect": "Zr on Y's site"}, "method": {"name": "HSE06 supercell at one k-point, with the atoms held where r²SCAN left them after a search in PBEsol, and corrected for its size", "program": "VASP 6.6.1, with our DFT code for the band gap and the permittivities, and pydefect 0.10.1 for the correction", "known_error": "Twenty donors' levels were 0.13 eV from measured ones on average, but the eight deeper than 0.1 eV were 0.3 off and the worst 1.2."}, "notes": ["Charges from +1 to −3 were calculated, in a supercell of 80 atoms whose images lie 11.6 Å apart. There, at one mean-value k-point, away from Γ, VASP relaxed 16 defect structures with PBEsol, and then, with r²SCAN, the best at each charge that the defect held. A relaxation stops, often at its first step in the second functional, once it is predicted to gain under 4 meV more in the first or 8 meV in the second, and that gain is counted. One that runs out of steps may have up to 50 meV left. The size correction (after Kumagai and Oba) uses a static permittivity of 24 to 29 by axis.", "Where Zr has a partly filled d or f shell, its levels are less sure, since its structures and spins come from semilocal functionals, and a hybrid too can misplace such a shell.", "Only the nearest neighbours are listed, so longer bonds may be left out.", "In such a compound of Ta, HSE06's gap may be too wide as well as too narrow, and the levels' depths err with it.", "The remaining notes are on the crystal's structure and ground state.", "In a wide-gap oxide of Ti, V, Nb, Ta, Mo or W, the gap in r²SCAN is typically 0 to 15% below the measured edge of absorption, by our tests."], "caution": "Some of these results are doubtful; see the notes after them.", "structure": {"cell": {"a": 5.808, "b": 5.883, "c": 10.069, "beta": 125.03}, "sites": [["Sr", "4e", 0.258, 0.0362, 0.7497], ["Y", "2a", 0, 0, 0], ["Ta", "2d", 0.5, 0, 0.5], ["O", "4e", 0.1848, 0.0237, 0.2655], ["O", "4e", 0.2678, 0.6973, 0.041], ["O", "4e", 0.3502, 0.226, 0.0447]], "relaxed_in": "r²SCAN", "starting_structure": "a measured one from the Crystallography Open Database"}, "values": {"host_band_gap_eV": 5.47, "stable_charges": [1, 0], "further_charges_may_be_stable": true, "transition_levels": [{"charges": "+1/0", "above_valence_band_eV": null, "below_conduction_band_eV": null}]}, "ground_state": {"method": "r²SCAN", "program": "our DFT code", "energy_above_hull_meV_per_atom": 0, "magnetic_order": "none"}, "notes_on_the_results": {"notes": ["VASP then ran HSE06 on five of the defect's structures and on the perfect cell, with the atoms held. Those are the states that were stable in r²SCAN or might become so, with any other spin that lay lowest in PBEsol but that neither of the two could hold, and the hybrid hasn't tested any other charge. The valence-band top is the perfect cell's highest level, moved by r²SCAN's step from its k-point to the true top, and the gap of 5.5 eV is HSE06's by our DFT code. These values leave out spin–orbit coupling, which narrows the ground state's gap by 0.05 eV.", "As the Fermi level rises through the gap, the defect's charge goes from +1 to 0. (+1/0) isn't settled: at a charge of 0, the study in r²SCAN, with self-interaction taken out, traps its electron, and the hybrid binds it less than that study does, and by under 0.6 eV if at all, on a structure from that study. It isn't known whether the defect can turn negative.", "Counting from the valence-band top, the study from r²SCAN's energies, in the same gap, has (+1/0) at 5.01 eV; (0/−1) unsettled at 5.44 eV. That study's energy at a charge of 0 isn't plain r²SCAN's, whose self-interaction tends to spread a carrier. The trapped electron's energy is taken from its orbital, as calculated in the same structure without that carrier. Not all of that study's levels are settled.", "At a charge of +1, it has 6 O at 2.12 Å, where Y had 6 O at 2.24 Å.", "With self-interaction taken out, the study in r²SCAN traps an electron 0.46 eV from the conduction-band bottom, at a charge of 0. Methods can differ by half an eV or more on such a carrier, even on one structure.", "These further numbers aren't settled. A state at a charge of 0 isn't counted, since a carrier is bound less than in r²SCAN with its self-interaction taken out. If it is counted, then by HSE06's own states, at +1, 0, −1 and −2, (+1/0) lies 0.21 eV below the conduction-band bottom."]}, "run_times": {"this_property": ["Our DFT code, r²SCAN single point (20 atoms, 36 k-points): 21 s on 4 vCPUs (Intel Xeon).", "Our DFT code, HSE06 single point with band energies (20 atoms, 24 k-points, bands at 4 k-points): 85 s on 16 vCPUs (AMD EPYC).", "Our DFT code, r²SCAN single point with band energies (20 atoms, 64 k-points, bands at 4 k-points): 37 s on 4 vCPUs (Intel Xeon).", "Our DFT code, r²SCAN DFPT Γ-point phonons, permittivity and Born charges with their ground state (20 atoms, 36 k-points, further k-points of its own for the field's response): 33 s on 16 vCPUs (AMD EPYC).", "pydefect, finite-size charge corrections, 27 runs: 2 to 3 s each on 4 vCPUs (AMD EPYC), summing to 57 s.", "Its runs, timed or not, include those on the perfect crystal, and the semilocal search for the defect's structures."]}}